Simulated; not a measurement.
{"formula": "Zr5Ti7O24", "space_group": "P2", "property": "band gap under pressure", "method": {"name": "r²SCAN, from cells of slightly less and more volume with the shape and atoms relaxed, at 0 K", "program": "dft", "known_error": "In our tests of r²SCAN on nine mostly stiff crystals without moments, the gap's dE/d ln V was on average 1.0 eV from the measured one and its dE/dP 7 meV per GPa, though a soft crystal's error per GPa can be many times that."}, "notes": ["The remaining notes are on the crystal's structure and ground state.", "In a wide-gap oxide of Ti, V, Nb, Ta, Mo or W, the gap in r²SCAN is typically 0 to 15% below the measured edge of absorption, by our tests."], "caution": "Some of these results are doubtful; see the notes after them.", "values": {"gap_slope_with_pressure_meV_per_GPa": null, "gap_slope_with_log_volume_eV": null, "least_direct_gap_slope_with_log_volume_eV": null, "hydrostatic_bulk_modulus_GPa": null}, "structure": {"cell": {"a": 4.804, "b": 5.488, "c": 14.972, "beta": 92.28}, "sites": [["Zr", "1a", 0, 0, 0], ["Zr", "1b", 0, 0.4078, 0.5], ["Zr", "1c", 0.5, 0.4903, 0], ["Zr", "2e", 0.0207, 0.9733, 0.3349], ["Ti", "1d", 0.5, 0.8621, 0.5], ["Ti", "2e", 0.024, 0.382, 0.1716], ["Ti", "2e", 0.4742, 0.5033, 0.6698], ["Ti", "2e", 0.4783, 0.8814, 0.834], ["O", "2e", 0.1919, 0.3035, 0.9349], ["O", "2e", 0.197, 0.0775, 0.7815], ["O", "2e", 0.2201, 0.2861, 0.6152], ["O", "2e", 0.2209, 0.5853, 0.7682], ["O", "2e", 0.2464, 0.0836, 0.4479], ["O", "2e", 0.2574, 0.3019, 0.276], ["O", "2e", 0.2423, 0.7638, 0.5922], ["O", "2e", 0.2741, 0.0939, 0.1084], ["O", "2e", 0.2714, 0.588, 0.113], ["O", "2e", 0.2812, 0.7942, 0.9378], ["O", "2e", 0.2915, 0.5891, 0.4279], ["O", "2e", 0.3386, 0.8048, 0.2728]], "relaxed_in": "r²SCAN", "starting_structure": "a calculated one from the Alexandria database"}, "ground_state": {"method": "r²SCAN", "program": "dft", "energy_above_hull_meV_per_atom": 27, "band_gap_eV": 3.3, "magnetic_order": "none"}, "notes_on_the_results": {"notes": ["Under pressure the structure rearranges, with atoms moving by up to 0.13 Å, so the numbers that follow may be far off, and don't count as results. With 2% less and more volume (steps of 0.02 in ln V), and the shape and atoms relaxed, the pressure changes by +2.03 and −2.28 GPa, which is a bulk modulus of 108 GPa. Each 1% of volume changes a by −0.18%, b by 0.81% and c by 0.35%, and the angles too. The r²SCAN gap changes by +18 meV when squeezed and by −11 meV when stretched, so dE/d ln V is −0.72 eV and dE/dP is 6.7 meV per GPa. The gap stays direct, so the least direct gap has nearly the same slope.", "Its elastic constants didn't settle whether the structure is mechanically stable, and these results are for it with its symmetry kept.", "The remaining notes are on the crystal's structure and ground state.", "Another structure of this formula, one from the Materials Project in space group Pc, lies 13 meV per atom below the crystal."]}, "run_times": {"this_property": ["r²SCAN relaxation in a fixed cell, 9 runs (36 atoms, 100 k-points): from 69 s (4 steps) to 2.5 min (7 steps) on 16 vCPUs, summing to 14 min.", "r²SCAN single point with band energies, 3 runs (36 atoms, bands at 38 k-points): from 16 s (24 k-points) to 18 s (30 k-points) on 16 vCPUs (AMD EPYC), summing to 50 s.", "Together these used 4.0 vCPU-hours."]}}